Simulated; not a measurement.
{"formula": "NiMnO2F2", "space_group": "P2/c", "property": "band gap and magnetic moments under pressure", "method": {"name": "r²SCAN+U (U = 2.4 eV on Ni and 1.7 eV on Mn), from cells of slightly less and more volume with the shape and atoms relaxed, at 0 K", "program": "dft", "known_error": "In our tests of r²SCAN on nine mostly stiff crystals without moments, the gap's dE/d ln V was on average 1.0 eV from the measured one and its dE/dP 7 meV per GPa, though a soft crystal's error per GPa can be many times that, and those tests say nothing of a magnet's slopes."}, "notes": ["The remaining notes are on the crystal's structure and ground state.", "In our tests on oxides, the gap in r²SCAN with a U missed measured ones by 0.5 eV on average, and was about as often too wide as too narrow.", "r²SCAN+U can choose the wrong magnetic order, or give one to a crystal that really has none."], "values": {"gap_slope_with_pressure_meV_per_GPa": 12.4, "gap_slope_with_log_volume_eV": -1.89, "least_direct_gap_slope_with_log_volume_eV": -2.32, "log_moment_slope_with_log_volume": 0.24, "hydrostatic_bulk_modulus_GPa": 153}, "structure": {"cell": {"a": 4.48, "b": 5.483, "c": 4.939, "beta": 89.86}, "sites": [["Ni", "2e", 0, 0.1668, 0.25], ["Mn", "2f", 0.5, 0.6163, 0.25], ["O", "4g", 0.2779, 0.3928, 0.4291], ["F", "4g", 0.2432, 0.1228, 0.9018]], "relaxed_in": "r²SCAN+U (U = 2.4 eV on Ni and 1.7 eV on Mn)", "starting_structure": "a calculated one, made by putting other elements into a structure from the Materials Project or the Crystallography Open Database and relaxing it with the learned potential PET-OMat"}, "ground_state": {"method": "r²SCAN+U", "program": "dft", "energy_above_hull_meV_per_atom": 42, "band_gap_eV": 2.26, "magnetic_order": "antiferromagnetic"}, "notes_on_the_results": {"notes": ["With 2% less and more volume (steps of 0.02 in ln V), and the shape and atoms relaxed, in the same magnetic order, the pressure changes by +3.20 and −2.92 GPa, which is a bulk modulus of 153 GPa. Each 1% of volume changes a by 0.45%, b by 0.31% and c by 0.23%, and the angles too.", "The r²SCAN+U gap changes by +37 meV when squeezed and by −38 meV when stretched, so dE/d ln V is −1.89 eV and dE/dP is 12.4 meV per GPa.", "The least direct gap changes by +46 meV when squeezed and by −47 meV when stretched, so its dE/d ln V is −2.32 eV and its dE/dP is 15.2 meV per GPa.", "The integral of the spin density's size, which is 0.86 μB per atom, changes by −0.48% when squeezed and by +0.48% when stretched, so d ln m/d ln V is 0.24."]}, "run_times": {"this_property": ["r²SCAN+U relaxation in a fixed cell, 7 runs (24 atoms, 168 k-points, spin-polarised): from 31 s (2 steps) to 64 s (6 steps) on 16 vCPUs (AMD EPYC), summing to 5.1 min.", "r²SCAN+U single point with band energies, 3 runs (24 atoms, 168 k-points, bands at 50 k-points, spin-polarised): 22 to 25 s each on 16 vCPUs (AMD EPYC), summing to 71 s.", "Together these used 1.7 vCPU-hours."]}}